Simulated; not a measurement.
{"formula": "NbO(AsO4)", "space_group": "P4/n", "property": "point defect", "of": {"defect": "interstitial As"}, "method": {"name": "HSE06 supercell at one k-point, with the atoms held where r²SCAN left them after a search in PBEsol, and corrected for its size", "program": "VASP 6.6.1, with our DFT code for the band gap and the permittivities, and pydefect 0.10.1 for the correction"}, "notes": ["Charges from +5 to +1 were calculated, in a supercell of 84 atoms whose images lie 10.1 Å apart. There, at one mean-value k-point, away from Γ, VASP relaxed 19 defect structures with PBEsol, and then, with r²SCAN, the best at each charge that the defect held. A relaxation stops, often at its first step in the second functional, once it is predicted to gain under 4 meV more in the first or 8 meV in the second, and that gain is counted. One that runs out of steps may have up to 50 meV left. The size correction (after Kumagai and Oba) uses a static permittivity of 7.8 to 16.2 by axis.", "Only its likeliest places were calculated, so a lower one may have been missed. Only the nearest neighbours are listed, so longer bonds may be left out.", "In such a compound of Nb, HSE06's gap may be too wide as well as too narrow, and the levels' depths err with it.", "The remaining notes are on the crystal's structure and ground state.", "In a wide-gap oxide of Ti, V, Nb, Ta, Mo or W, the gap in r²SCAN is typically 0 to 15% below the measured edge of absorption, by our tests."], "caution": "Some of these results are doubtful; see the notes after them.", "values": {"host_band_gap_eV": 4.83, "stable_charges": null, "transition_levels": [{"charges": "+5/+3", "above_valence_band_eV": 2.46, "below_conduction_band_eV": 2.38}, {"charges": "+3/+1", "above_valence_band_eV": 3.57, "below_conduction_band_eV": 1.26}, {"charges": "+1/0", "above_valence_band_eV": null, "below_conduction_band_eV": null}]}, "structure": {"origin_choice": 2, "cell": {"a": 6.569, "c": 4.083}, "sites": [["Nb", "2c", 0.25, 0.25, 0.2932], ["As", "2a", 0.25, 0.75, 0], ["O", "2c", 0.25, 0.25, 0.7257], ["O", "8g", 0.0464, 0.6974, 0.7675]], "relaxed_in": "r²SCAN", "starting_structure": "a calculated one, made by putting other elements into a structure from the Materials Project or the Crystallography Open Database and relaxing it with the learned potential PET-OMat"}, "ground_state": {"method": "r²SCAN", "program": "our DFT code", "energy_above_hull_meV_per_atom": 0, "magnetic_order": "none"}, "notes_on_the_results": {"notes": ["VASP then ran HSE06 on five of the defect's structures and on the perfect cell, with the atoms held. Those are the states that were stable in r²SCAN or might become so, and the hybrid hasn't tested any other charge. The valence-band top is the perfect cell's highest level, moved by r²SCAN's step from its k-point to the true top, and the gap of 4.8 eV is HSE06's by our DFT code.", "The study in r²SCAN has these doubts. No charge more negative than +1 was calculated. The defect may rearrange again to take more carriers, so which of those are stable isn't known. The hybrid ran only on its structures, so a level beside a charge of 0 isn't settled here either.", "As the Fermi level rises through the gap, the defect's charge seems to go from +5 to +3, then +1, then 0. (+5/+3) lies 2.46 eV above the valence-band top and 2.38 eV below the conduction-band bottom. It takes more than one electron at once (negative U), and there the charge +4 lies 0.80 eV higher. (+3/+1) lies 3.57 eV above the valence-band top and 1.26 eV below the conduction-band bottom. It takes more than one electron at once (negative U), and there the charge +2 lies 0.10 eV higher. (+1/0) isn't settled: at a charge of 0, its electron might trap itself in so polar a crystal, and no distortion that would trap it was calculated. It isn't known whether the defect can turn negative.", "Counting from the valence-band top, the study from r²SCAN's energies, in the same gap, has (+5/+3) at 2.39 eV; (+3/+1) at 3.52 eV; (+1/0) not settled. Not all of that study's levels are settled.", "At a charge of +3, it has 4 O at 1.80 to 2.03 Å. At a charge of +1, it has 3 O at 1.77 to 2.13 Å. At a charge of +5, it has 6 O at 1.77 to 1.92 Å, and 2 O atoms have moved 0.8 Å towards it.", "At a charge of +5, HSE06 leaves a force of 0.9 eV/Å, net of any in the perfect cell, on an atom, so that state might gain up to some tenths of an eV by relaxing.", "At a charge of +5 the correction for the cell's size is 3.6 eV. It takes the charge as a point, and hasn't been tested here at so high a charge, so what rests on that state is less sure than usual."], "on_the_method": {"known_error": "This sort of defect wasn't checked systematically, but donors' levels deeper than 0.1 eV were 0.3 eV from measured ones on average, and anion vacancies' 0.5 eV."}}, "run_times": {"this_property": ["Our DFT code, r²SCAN single point (14 atoms, 48 k-points): 6 s on 4 vCPUs (AMD EPYC).", "Our DFT code, HSE06 single point with band energies (14 atoms, 45 k-points, bands at 2 k-points): 24 s on 16 vCPUs (Intel Xeon).", "Our DFT code, r²SCAN single point with band energies (14 atoms, 128 k-points, bands at 4 k-points): 11 s on 4 vCPUs (Intel Xeon).", "Our DFT code, r²SCAN DFPT Γ-point phonons, permittivity and Born charges with their ground state (14 atoms, 48 k-points, further k-points of its own for the field's response): 87 s on 4 vCPUs (AMD EPYC).", "pydefect, finite-size charge corrections, 29 runs: 2 to 4 s each on 4 vCPUs, summing to 74 s.", "Its runs, timed or not, include those on the perfect crystal, and the semilocal search for the defect's structures."]}}